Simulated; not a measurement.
{"reaction": "[Co(NH₃)(H₂O)₅]³⁺ + e⁻ ⇌ [Co(NH₃)(H₂O)₅]²⁺", "what": "Reduction of Co(III) with 1 × ammonia, at a net charge of +3, to Co(II), with no proton", "ligand": {"name": "ammonia", "as_a_neutral_molecule": "NH₃", "SMILES_without_its_movable_protons,_and_with_its_donors_numbered": "[NH3:1]"}, "about": "An equilibrium in water at 25 °C and infinite dilution, of the sort that decides what wet etches, cleans and polishes dissolve and keep in solution. A complex here has one central atom, and is given in its lowest form found, with whatever number of bound waters that has. Ions and ligands are crossed to fill series, so many of these species would really precipitate, polymerise or react further, or form too slowly to be seen, and none of that is considered.", "series": ["Reduction of M(III) with 1 × ammonia, at a net charge of +3, to M(II), with no proton", "Reduction of Co(III) with 1 × L, at a net charge of +3, to Co(II), with no proton", "Reduction of Co(III) with n × ammonia, at a net charge of +3, to Co(II), with no proton", "Reduction of Co(III) with 1 × ammonia, at a net charge of q, to Co(II), with no proton"], "method": {"solvent": "There are two models of the water, both inside a continuum. The fuller one gives each solute 12 explicit outer waters, beyond any that are bound to its centre. The other has no outer waters. The continuum has no hydrogen bonds, and hydrates small or highly charged ions too weakly, so without outer waters a reaction that neutralises charge is often too favourable by many powers of ten.", "structures": "The learned potential OrbMol-v2, with a cheap continuum and corrections from DFT, searched the number of bound waters, the donors, the protons' places, the shape and the conformation. The lowest forms were then relaxed in B3LYP-D4 by PySCF, in C-PCM water with SMD's radii, with def2-SVP on H to F, def2-TZVP on heavier atoms (less the main groups' f functions), and diffuse functions on N, chalcogens and halogens. They were ranked by their free energy in ωB97M-V, the main method, less 8 kJ/mol for each bound water, which is our estimate of its gain from outer waters. The lowest was given outer waters, as were any close second and any likely form with one or two more bound waters, which may last only among outer ones. The lowest of those was then taken, by that method and the potential's vibrations, or by DFT's own where those were in doubt. It's used in every method. The model with no outer waters uses the form from which that cluster was begun, which needn't be its own lowest. Except under its clusters, a species is described below as it is with no outer waters.", "outer_waters": "The learned potential searched about 250 arrangements of the outer waters on that form, and B3LYP-D4 relaxed the whole of the likeliest cluster in which the solute keeps its protons and ligands. Its vibrations are from one-sided differences of DFT's forces, less the potential's estimate of their anharmonic error. A solute X has the chemical potential of X(H₂O)₁₂, less that of (H₂O)₁₂ at a twelfth of the liquid's concentration. One minimum so stands for the liquid's many arrangements. Bound waters may come off as it relaxes, which leaves more than 12 outer ones, and those further ones are subtracted at water's own chemical potential. The solute's conformation isn't searched again among the waters, so it may keep an inner hydrogen bond that they would really open. A free ligand, or an ion with only water's ligands, usually has the mean of two or three independent searches. Any CCSD(T) value with outer waters is ωB97M-V's, plus what CCSD(T) changes in the reaction without them, in which each proton is for this counted as H₃O⁺ less H₂O. There is none if a species has another form among the waters.", "free_energies": "All methods share the terms for nuclear motion: a rigid rotor with B3LYP-D4's unscaled harmonic vibrations, from differences of its forces, with Grimme's free-rotor entropy for modes under about 100 cm⁻¹. Small imaginary wavenumbers, which waters' nearly free turns often give, count as real. The terms include the spin's multiplicity and the symmetry number, which for a complex and its clusters is that of its donors on the nearest ideal polyhedron, halved if it's chiral and its ligand isn't. A linear complex has the whole molecule's, if that is larger. Other forms, conformers and orbital degeneracy aren't counted. Solutes are at 1 mol/L, and water is the pure liquid.", "stand_ins": "So it searched again, with a closed-shell element standing in for the centre, for the forms of [Co(NH₃)(H₂O)₅]³⁺. DFT relaxed both results with the real element, and the second was taken if it was clearly lower or a new form.", "energies": "Final energies are single points by PySCF, in the def2-TZVPD basis with density fitting, in SMD's continuum of water at 25 °C, with SMD18's radii for Br and I and at least 2 Å for each metal. Elements past Kr have def2's scalar-relativistic core potentials, and there is no other relativity, no spin–orbit coupling and no counterpoise correction. The second continuum is C-PCM, with 1.2 times the van der Waals radii (1.32 Å for H, and at least 2.4 Å for metals) and no surface tensions. The values in a vacuum are on the same structures. There most ions with two or more negative charges don't bind their last electrons, which only the basis holds in. Open shells are unrestricted. Several fillings of the centre's open shell were tried where its levels lie close. ", "water": "With outer waters, a water molecule's chemical potential is the step from (H₂O)₁₂ to (H₂O)₁₃, by the means of about 16 searches of each. Without them, it's that of one molecule in the continuum, at 55.34 mol/L.", "protons": "With outer waters, the proton's chemical potential is calculated, as the step from (H₂O)₁₂ to H⁺(H₂O)₁₂. Without them it isn't calculated: its hydration free energy is −1112.5 kJ/mol, which Tissandier and colleagues derived from measurements (as given by Kelly, Cramer and Truhlar, J. Phys. Chem. B 111, 408).", "electrons": "The electron is at the standard hydrogen electrode, with H₂ gas at 1 bar calculated in the same method.", "properties": "Charges, spins and Wiberg's bond orders are of ωB97M-V's orbitals in SMD, in intrinsic atomic orbitals that are built on the free atoms' Hartree–Fock orbitals. The frontier levels are that calculation's too, where the lowest empty one is often a diffuse state, and the dipole is about the centre of mass.", "tests": "Of 464 species that were searched again with twice the starts, 13 came out over 14 kJ/mol lower with outer waters, which is 2.5 powers of ten in a constant, and 13 as much higher. The largest fall was 25 kJ/mol. Of 925 searches of outer waters on ions that had several, 1 ended over 25 kJ/mol above their middle one, or the lower of two. Such a stray is left out, but wouldn't be noticed in a complex with a ligand, which nearly always has only one. In 189 reactions with no outer waters, ωB97M-V/def2-QZVPPD was 2.9 kJ/mol from the main method on average (4.2% of their free energies' mean size). In 189 reactions with no outer waters, ωB97M-V by Psi4 was 0.9 kJ/mol from the main method on average (1.3% of their free energies' mean size).", "runs": "The runs below include those on rival forms, whose warnings needn't apply to the forms that are used."}, "results": [{"model": "with 12 outer waters", "equation": "[Co(NH₃)(H₂O)₅]³⁺ + e⁻ ⇌ [Co(NH₃)(H₂O)₅]²⁺", "known_error": "Against 76 potentials that were measured, or follow from measured constants, ωB97M-V's values with 12 outer waters were 0.20 V off on average (34% of their mean size), with a mean error of +0.12. The other methods' average misses were: PBE0-D3(BJ) 0.19, r²SCAN-D4 0.31, CCSD(T) 0.08 (on 12). Between like-charged cases that differ only in the ion or the ligand, the 104 changes were off by 35% of their measured mean size, and 96% of the 83 of 0.2 V or more had the right sign. Within one oxidation state, the 46 changes were off by 14% of their measured mean size, and 100% of the 35 of 0.2 V or more had the right sign. The check of ωB97M-V, whose marks were 0.3 V, 50% and 85%, was passed. For the 11 with this case's charges, the mean error was +0.10, with a standard deviation of 0.11. For the 7 with this ion, the mean error was +0.07, with a standard deviation of 0.13. For the 5 with this ligand, the mean error was +0.09, with a standard deviation of 0.03.", "scatter": "Independent searches of one solute's outer waters scatter by about 6 kJ/mol, which here is a standard deviation of about 0.08 in the value.", "standard potential against the hydrogen electrode, in V": {"ωB97M-V": 1.64, "PBE0-D3(BJ)": 1.85, "r²SCAN-D4": 0.94}, "agreement": "The 3 methods agree in sign, and span 0.91, or 55% of ωB97M-V's value. They share the structures and the model of the water, whose errors aren't in that spread."}, {"model": "with no outer waters", "equation": "[Co(NH₃)(H₂O)₅]³⁺ + e⁻ ⇌ [Co(NH₃)(H₂O)₅]²⁺", "known_error": "Against 76 potentials that were measured, or follow from measured constants, ωB97M-V's values with no outer waters were 0.47 V off on average (83% of their mean size), with a mean error of +0.43. The other methods' average misses were: PBE0-D3(BJ) 0.36, r²SCAN-D4 0.27, LC-ωPBE-D3(BJ) 0.44, CCSD(T) 0.29 (on 12). Between like-charged cases that differ only in the ion or the ligand, the 104 changes were off by 29% of their measured mean size, and 99% of the 83 of 0.2 V or more had the right sign. Within one oxidation state, the 46 changes were off by 18% of their measured mean size, and 100% of the 35 of 0.2 V or more had the right sign. The check of ωB97M-V, whose marks were 0.3 V, 50% and 85%, was missed. For the 11 with this case's charges, the mean error was +0.71, with a standard deviation of 0.29. For the 7 with this ion, the mean error was +0.54, with a standard deviation of 0.31. For the 5 with this ligand, the mean error was +0.44, with a standard deviation of 0.12.", "standard potential against the hydrogen electrode, in V": {"ωB97M-V": 2.48, "PBE0-D3(BJ)": 2.5, "r²SCAN-D4": 1.66, "LC-ωPBE-D3(BJ)": 2.3}, "agreement": "The 4 methods agree in sign, and span 0.84, or 34% of ωB97M-V's value. They share the structures and the model of the water, whose errors aren't in that spread.", "in_another_continuum": {"ωB97M-V in C-PCM": 3.12}}], "free_energy's_parts_kJ_per_mol, with H₂ as the reductant": {"ωB97M-V energy in a vacuum": -195.4, "ωB97M-V SMD solvation": 1133.5, "the protons' cited hydration": -1112.5, "B3LYP-D4 nuclear motion, with spin and symmetry": -65.1, "total with no outer waters": -239.5, "ωB97M-V change to the model with outer waters": 81.6, "total with 12 outer waters": -157.9}, "species": [{"species": "[Co(NH₃)(H₂O)₅]³⁺", "spin": "singlet", "spins_tried": ["singlet", "quintet"], "coordination_number": 6, "shape": "octahedral", "opposite_each_other": ["H₂O and H₂O", "H₂O and H₂O", "H₂O and NH₃"], "bonds_to_the_centre": [{"donor": "NH₃", "B3LYP-D4_lengths_Å": [1.915], "ωB97M-V_bond_orders": [0.54]}, {"donor": "H₂O", "B3LYP-D4_lengths_Å": [1.917, 1.92, 1.921, 1.923, 1.955], "ωB97M-V_bond_orders": [0.35, 0.35, 0.35, 0.35, 0.29]}], "ωB97M-V_charges_e": {"Co": 1.49, "NH₃": 0.38, "H₂O, on average": 0.23}, "most_positive_proton": {"on": "O", "ωB97M-V_charge_e": 0.46, "B3LYP-D4_bond_length_Å": 0.976}, "ωB97M-V_levels_eV": {"highest filled": -13.021, "lowest empty": -1.366}, "ωB97M-V_dipole_D": 5.36, "ωB97M-V_SMD_solvation_energy_kJ_per_mol": -2020.3, "B3LYP-D4_zero_point_energy_kJ_per_mol": 451.3, "symmetry_number": 4, "searched": {"relaxations by the learned potential": 792, "constitutions ranked by DFT": 15, "forms that DFT began to relax": 21}, "other_forms": [{"form": "[Co(NH₃)(H₂O)₅]³⁺", "spin": "quintet", "shape": "octahedral", "donors": {"NH₃": 1, "H₂O": 5}, "free_energy_above_it_with_no_outer_waters_kJ_per_mol": {"ωB97M-V": 61.1, "PBE0-D3(BJ)": 23.1, "r²SCAN-D4": 58.1, "LC-ωPBE-D3(BJ)": 61.4}}], "B3LYP-D4_harmonic_wavenumbers_cm⁻¹": "62 86 109 137 171 202 215 218 243 255 261 285 295 303 312 430 435 473 501 506 542 606 634 653 668 698 798 813 839 846 853 883 904 1307 1562 1572 1588 1606 1614 1619 1620 3424 3538 3542 3678 3683 3686 3692 3702 3745 3749 3755 3761 3772", "B3LYP-D4_atoms_Å": "Co 0.000 0.000 0.000; N -0.408 1.330 1.316; H -1.071 0.971 2.011; H 0.445 1.628 1.803; H -0.820 2.158 0.872; O -1.368 0.707 -1.149; O 0.385 -1.309 -1.400; O -1.259 -1.192 0.818; O 1.436 -0.646 1.098; O 1.232 1.250 -0.785; H -2.263 0.758 -0.761; H 1.212 -0.820 2.032; H 1.075 1.420 -1.733; H -1.918 -1.551 0.194; H 0.246 -2.238 -1.141; H -0.849 -1.964 1.252; H 1.286 -1.259 -1.767; H -1.456 0.161 -1.953; H 2.165 0.977 -0.705; H 1.833 -1.472 0.761", "its_clusters_with_outer_waters": [{"hydrogen_bonds_given_to_the_outer_waters": 10, "hydrogen_bonds_taken_from_them": 1, "ωB97M-V_charge_on_them_e": 0.88, "B3LYP-D4_bonds_to_the_centre_Å": {"NH₃": [1.929], "H₂O": [1.91, 1.921, 1.923, 1.937, 1.94]}, "ωB97M-V_chemical_potential_less_that_with_no_outer_waters_kJ_per_mol": -90.5}], "the_first_cluster's_B3LYP-D4_atoms_Å": "Co 0.000 0.000 0.000; N -0.532 1.437 1.171; H -1.553 1.485 1.206; H -0.193 1.295 2.127; H -0.179 2.341 0.844; O -1.417 0.525 -1.168; O 0.503 -1.401 -1.244; O -1.274 -1.118 0.905; O 1.413 -0.580 1.170; O 1.320 1.144 -0.838; H -1.412 1.474 -1.504; H 1.786 0.108 1.810; H 1.063 1.542 -1.716; H -1.896 -1.605 0.285; H 0.197 -2.338 -1.052; H -0.824 -1.807 1.464; H 1.481 -1.410 -1.370; H -1.565 -0.090 -1.938; H 2.112 0.569 -1.058; H 1.154 -1.379 1.699; O 2.429 3.165 0.821; H 3.295 3.455 0.496; H 2.096 2.540 0.143; O -0.428 -3.846 -1.002; H -1.357 -3.639 -0.766; H -0.056 -4.383 -0.266; O 0.932 2.288 -3.232; H 0.853 1.676 -3.982; H 1.669 2.879 -3.457; O -1.382 3.017 -1.974; H -2.131 3.271 -2.535; H -0.605 2.962 -2.574; O 0.726 -5.142 1.164; H 1.651 -5.414 1.046; H 0.281 -5.915 1.548; O 0.304 -2.716 2.345; H 0.213 -2.793 3.306; H 0.485 -3.625 1.999; O -2.831 -2.485 -0.727; H -3.773 -2.592 -0.524; H -2.773 -2.048 -1.612; O -2.106 -1.247 -3.052; H -2.692 -0.983 -3.776; H -1.510 -1.956 -3.410; O 2.377 1.257 2.762; H 2.505 2.015 2.136; H 3.262 1.039 3.093; O 3.864 -0.221 -4.131; H 3.259 -0.631 -4.770; H 3.840 0.725 -4.346; O 3.088 -0.669 -1.576; H 3.857 -0.926 -1.046; H 3.410 -0.525 -2.505; O -0.542 -3.359 -3.762; H 0.335 -3.134 -4.109; H -0.379 -3.685 -2.850"}, {"species": "[Co(NH₃)(H₂O)₅]²⁺", "spin": "quartet", "spins_tried": ["quartet"], "ωB97M-V_⟨S²⟩": 3.755, "coordination_number": 6, "shape": "octahedral", "opposite_each_other": ["H₂O and H₂O", "H₂O and H₂O", "H₂O and NH₃"], "bonds_to_the_centre": [{"donor": "NH₃", "B3LYP-D4_lengths_Å": [2.113], "ωB97M-V_bond_orders": [0.23]}, {"donor": "H₂O", "B3LYP-D4_lengths_Å": [2.131, 2.138, 2.141, 2.144, 2.149], "ωB97M-V_bond_orders": [0.16, 0.15, 0.15, 0.15, 0.15]}], "ωB97M-V_charges_e": {"Co": 1.42, "NH₃": 0.14, "H₂O, on average": 0.09}, "ωB97M-V_spin_on_the_centre": 2.8, "most_positive_proton": {"on": "O", "ωB97M-V_charge_e": 0.435, "B3LYP-D4_bond_length_Å": 0.971}, "ωB97M-V_levels_eV": {"highest filled": -10.351, "lowest empty": 0.38}, "ωB97M-V_dipole_D": 1.91, "ωB97M-V_SMD_solvation_energy_kJ_per_mol": -886.7, "B3LYP-D4_zero_point_energy_kJ_per_mol": 420.8, "symmetry_number": 4, "searched": {"relaxations by the learned potential": 396, "constitutions ranked by DFT": 15, "forms that DFT began to relax": 12}, "other_forms": [{"form": "[Co(NH₃)(H₂O)₄]²⁺", "spin": "quartet", "shape": "trigonal bipyramidal", "donors": {"NH₃": 1, "H₂O": 4}, "free_energy_above_it_with_no_outer_waters_kJ_per_mol": {"ωB97M-V": 18.9, "PBE0-D3(BJ)": 14.8, "r²SCAN-D4": 19.8, "LC-ωPBE-D3(BJ)": 13.1}}], "B3LYP-D4_harmonic_wavenumbers_cm⁻¹": "36i 46 78 84 105 114 128 131 139 145 152 158 160 164 178 239 244 307 312 332 373 382 390 391 407 425 522 537 560 580 583 588 594 1208 1580 1583 1584 1586 1588 1588 1589 3450 3558 3561 3749 3751 3752 3752 3754 3825 3826 3827 3828 3829", "B3LYP-D4_atoms_Å": "Co 0.000 0.000 0.000; N 0.683 -1.709 -1.037; H -0.058 -2.156 -1.584; H 1.429 -1.477 -1.698; H 1.060 -2.428 -0.414; O -1.856 -0.106 -1.079; O -0.770 1.699 1.051; O -0.793 -1.210 1.582; O 0.749 1.327 -1.490; O 1.769 0.249 1.175; H -2.497 0.587 -0.852; H -2.343 -0.942 -0.998; H -0.911 2.496 0.514; H -0.236 1.990 1.808; H -0.332 -1.142 2.434; H -0.891 -2.161 1.415; H 0.751 2.270 -1.258; H 0.316 1.273 -2.358; H 2.355 -0.523 1.233; H 2.341 0.989 0.917", "its_clusters_with_outer_waters": [{"hydrogen_bonds_given_to_the_outer_waters": 11, "hydrogen_bonds_taken_from_them": 4, "ωB97M-V_charge_on_them_e": 0.44, "B3LYP-D4_bonds_to_the_centre_Å": {"NH₃": [2.127], "H₂O": [2.125, 2.136, 2.143, 2.175, 2.2]}, "ωB97M-V_chemical_potential_less_that_with_no_outer_waters_kJ_per_mol": -15.9}], "the_first_cluster's_B3LYP-D4_atoms_Å": "Co 0.000 0.000 0.000; N 0.115 -1.964 -0.807; H -0.373 -2.645 -0.220; H -0.304 -2.028 -1.738; H 1.082 -2.290 -0.894; O -2.122 -0.058 -0.578; O -0.208 1.997 0.837; O -0.656 -0.668 1.907; O 0.494 0.873 -1.894; O 2.043 0.014 0.622; H -2.567 0.738 -0.201; H -2.526 -0.817 -0.093; H 0.162 2.670 0.219; H 0.275 2.116 1.695; H 0.028 -0.875 2.575; H -1.341 -1.367 1.893; H 0.637 1.847 -1.821; H -0.246 0.722 -2.538; H 2.571 -0.687 0.157; H 2.502 0.877 0.423; O 1.188 2.264 3.173; H 1.382 1.322 3.402; H 0.689 2.624 3.923; O 4.995 1.461 -1.868; H 4.284 0.947 -2.321; H 5.278 2.126 -2.514; O 2.909 -0.070 -2.857; H 2.022 0.267 -2.580; H 2.829 -0.297 -3.796; O -3.024 -1.886 1.263; H -3.591 -1.230 1.744; H -3.533 -2.709 1.213; O 1.086 3.390 -1.104; H 1.128 4.290 -1.458; H 1.982 3.166 -0.737; O 1.712 -0.410 3.277; H 2.402 -0.876 3.772; H 2.028 -0.342 2.341; O -2.934 2.089 0.909; H -1.959 2.228 0.991; H -3.310 2.932 0.614; O 3.320 -1.869 -0.845; H 3.281 -1.323 -1.667; H 4.262 -2.014 -0.672; O 3.604 3.452 2.500; H 4.300 3.104 3.078; H 2.766 3.053 2.836; O -1.695 0.123 -3.283; H -2.072 0.008 -2.381; H -2.254 0.786 -3.715; O 3.247 2.341 0.035; H 4.011 2.135 -0.556; H 3.573 2.755 0.870; O -4.319 0.214 2.413; H -4.130 0.328 3.357; H -3.831 0.942 1.962"}], "run_times": ["a search by a learned potential (OrbMol-v2, with a cheap continuum), with single points by B3LYP-D4 in C-PCM water in PySCF, 6 runs (3 to 23 atoms): 18 to 236 s each on 8 vCPUs (AMD EPYC, Intel Xeon).", "relaxation of the likeliest forms by B3LYP-D4 in C-PCM water, in PySCF, 6 runs (20 to 23 atoms): 425 to 1,414 s each on 8 vCPUs (AMD EPYC, Intel Xeon).", "a search by a learned potential (OrbMol-v2, with a cheap continuum), with single points and forces by B3LYP-D4 in C-PCM water in PySCF, 3 runs (20 to 23 atoms): 164 to 322 s each on 8 vCPUs (AMD EPYC, Intel Xeon).", "a search by a learned potential (OrbMol-v2, with a cheap continuum and a closed-shell stand-in for the centre), with single points and forces by B3LYP-D4 in C-PCM water in PySCF (20 atoms): 232 s on 8 vCPUs (AMD EPYC).", "relaxation of the likeliest forms by B3LYP-D4 in C-PCM water, in PySCF (3 atoms): 17 s on 4 vCPUs (AMD EPYC).", "vibrations by B3LYP-D4 in C-PCM water, in PySCF, 2 runs (2 to 3 atoms): 5 to 7 s each on 4 vCPUs (AMD EPYC).", "def2-TZVPD single points in PySCF, in four functionals in SMD water, and in ωB97M-V also in C-PCM and a vacuum, 12 runs (2 to 20 atoms): 5 to 984 s each on 4 vCPUs (AMD EPYC, Intel Xeon).", "vibrations by B3LYP-D4 in C-PCM water, in PySCF, 4 runs (17 to 20 atoms): 261 to 442 s each on 16 vCPUs (AMD EPYC, Intel Xeon).", "a search of outer waters by a learned potential (OrbMol-v2, with a cheap continuum), 2 runs (56 atoms): 1,136 to 1,446 s each on 32 vCPUs (AMD EPYC).", "relaxation with outer waters by B3LYP-D4 in C-PCM water, in PySCF, 2 runs (56 atoms): 1,492 to 2,228 s each on 16 vCPUs (AMD EPYC).", "vibrations with outer waters by B3LYP-D4 in C-PCM water, in PySCF, 5 runs (56 atoms): 2,007 to 2,634 s each on 32 vCPUs (AMD EPYC, Intel Xeon).", "def2-TZVPD single points in PySCF, in three functionals in SMD water, 2 runs (56 atoms): 1,340 to 1,530 s each on 16 vCPUs (AMD EPYC, Intel Xeon).", "relaxation by B3LYP-D4 in C-PCM water, in PySCF (2 atoms): 17 s on 4 vCPUs (AMD EPYC)."]}